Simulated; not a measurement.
{"formula": "Zr5AgSn3", "space_group": "P6_3/mcm", "property": "surface energy and work function", "of": {"face": "(1 0 -1 1)", "terminations": ["Ag, with Zr at 0.16 Å beneath it as cut", "Zr, with Sn at 0.43 Å beneath it as cut"]}, "method": {"name": "r²SCAN on a slab", "program": "dft", "known_error": "In our r²SCAN tests, work functions were 0.2 eV too low on average and up to 0.7 (37 faces of 16 crystals), and five elements' mean surface energies within 21% of measurement; compounds' are untested."}, "notes": ["The surface stress is rough: in our test on one face of a metal, it went from 0.8 to 1.9 N/m with the mesh and the thickness.", "The cut breaks 19.1 Zr–Sn (2.97 to 3.12 Å), 9.5 Zr–Zr (2.96 to 3.48 Å), 6.0 Zr–Ag (2.89 Å) and 1.2 Ag–Ag (2.96 Å) bonds per nm², for the two new faces together.", "The slab's two sides differ, so its energy and stress are their means, and any pair of numbers is in the order of the terminations.", "The slab is bare and stoichiometric. A learned potential (PET-OMat) chose its cut and starting positions, from which r²SCAN relaxed it, with its middle held. A reconstruction may have been missed, and no other thickness was tried.", "The values leave out spin–orbit coupling."], "caution": "Some of these results are doubtful; see the notes after them.", "structure": {"cell": {"a": 8.735, "c": 5.925}, "sites": [["Zr", "4d", "1/3", "2/3", 0], ["Zr", "6g", 0.2843, 0, 0.25], ["Ag", "2b", 0, 0, 0], ["Sn", "6g", 0.6235, 0, 0.25]], "relaxed_in": "r²SCAN", "starting_structure": "a calculated one from the Materials Cloud three-dimensional crystals database, as copied in the data set Massive Atomic Diversity", "slab": {"atoms": 54, "thickness_A": 14.0, "surface_cell": {"a": 8.73, "b": 10.55, "gamma": 65.6}}}, "values": {"mean_surface_energy_J_per_m2": 1.57, "work_function_eV": [3.75, 3.71], "mean_tensile_surface_stress_averaged_over_directions_N_per_m": 2.7, "outer_atoms_move_out_from_slab_middle_A": [{"Ag": 0.23}, {"Zr": -0.34}]}, "ground_state": {"method": "r²SCAN", "program": "dft", "energy_above_hull_meV_per_atom": 13, "magnetic_order": "none"}, "notes_on_the_results": {"notes": ["Relaxing moves Ag atoms by up to 1.2 Å, so the values are of a face that has rearranged, and may no longer end as it was cut.", "Another cut of this face, which the learned potential puts about as low or lower, wasn't calculated to the end or failed a check."]}, "run_times": {"this_property": ["The learned potential PET-OMat, first guess at the structure, which DFT may not use (18 atoms): 8 s on 4 vCPUs (AMD EPYC).", "The learned potential PET-OMat, screening and relaxations of candidate slabs, 4 runs: from 53 s (at most 112 atoms, 1 face) to 3.5 min (at most 112 atoms, 12 faces) on 16 vCPUs, summing to 6.5 min.", "r²SCAN relaxation in a fixed cell, 6 runs (cell with vacuum): from 22 s (36 atoms, 25 k-points, 5 steps) to 4.0 min (108 atoms, 12 k-points, 7 steps) on 16 vCPUs, summing to 11 min.", "r²SCAN single point, 11 runs: from 9 s (18 atoms, 539 k-points) to 4.3 min (108 atoms, 24 k-points, cell with vacuum) on 16 vCPUs, summing to 16 min.", "Together these used 8.9 vCPU-hours.", "These runs were for 6 cuts of its faces together."]}}